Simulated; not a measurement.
{"formula": "NbFeAs", "space_group": "Pnma", "property": "phonon-limited electrical resistivity", "method": {"name": "An attempt at harmonic phonons and their coupling to the electrons by linear response in r²SCAN, without spin–orbit coupling, and then at the Boltzmann equation, whose result our own script scales to the converged plasma energy", "program": "dft", "known_error": "In our tests it gave 0.35 to 1.6 times the measured resistivities of 37 compounds, and typically 0.85 times."}, "notes": ["The DFT code relaxed the crystal again in r²SCAN, where its volume is 5.8% smaller, its cell's proportions change by 13% and its atoms move by up to 0.19 Å. Linear response gave its harmonic phonons and their coupling to the electrons, on a mesh that stands for a supercell 11 Å wide. The electrons' smearing of 0.4 eV, with which the phonons were calculated, can hide a weak charge-density wave. For the sums over the Fermi surface, the phonons and their coupling were interpolated onto a much denser mesh.", "The remaining notes are on the crystal's structure and ground state.", "r²SCAN puts the magnetic metals Cr, Fe and Co too low in energy beside many of their compounds, so one that has been made can seem unstable, most of all where that element is among its competing phases.", "r²SCAN can give a metal moments that are too large, or that the real one lacks, and can choose the wrong order."], "caution": "Some of these results are doubtful; see the notes after them.", "structure": {"cell": {"a": 6.429, "b": 3.578, "c": 7.654}, "sites": [["Nb", "4c", 0.0412, 0.25, 0.1642], ["Fe", "4c", 0.1305, 0.25, 0.556], ["As", "4c", 0.2586, 0.25, 0.8618]], "relaxed_in": "r²SCAN", "starting_structure": "a calculated one from the Open Quantum Materials Database"}, "values": {"resistivity_300K_microohm_cm": null}, "ground_state": {"method": "r²SCAN", "program": "dft", "energy_above_hull_meV_per_atom": 135, "magnetic_order": "antiferromagnetic"}, "notes_on_the_results": {"notes": ["No value is given. The ground state has moments, which a run in PBEsol didn't keep, and this calculation is of the crystal without them.", "The run's numbers follow all the same. They may be far off.", "By the Boltzmann equation, phonons give a perfect crystal 62.4 μΩ cm at 300 K, as the inverse of its mean conductivity. It is 68.1 along a, 56.2 along b and 64.1 along c.", "Carriers, in r²SCAN: a plasma energy of 1.73 eV, 0.28 states per eV per atom at the Fermi level, and a root mean square speed of 0.24 × 10⁶ m/s. The plasma energy is a root mean square over directions. It is 1.62 along a, 1.85 along b and 1.71 along c. The density of states is averaged over much less than 0.1 eV, and a mean over that range differs from it.", "Scattering: λ = 0.16, and λ_tr = 0.17 with each collision counted by how much it turns the current. Half of λ_tr comes from phonons under 21.9 meV. The lifetime, by Drude's formula, is 26.2 fs.", "In μΩ cm, the resistivity is 1207 λ_tr over the square of the plasma energy in eV, times 0.93 for how fully 300 K excites the phonons, and times 1.01 for the rest: the current favours the states that scatter least, and the bands change within kT of the Fermi level. With only the temperature and the phonons' excitation changed, as in Ziman's formula, it rises by 0.380% per K at 300 K, and falls to 7.67 μΩ cm at 77 K, where that formula errs high. Half of the resistivity at 77 K comes from phonons under 16.5 meV.", "The mean free path, weighted by the current, is 6.48 nm. A square wire 8 nm wide along b, the best of three directions at right angles, would have 98.6 μΩ cm, if its walls scatter every electron diffusely. Wires in other directions may differ: in our two tests on cubic metals, they gave up to 7% more in NiAl, and about twice as much in ReO₃.", "By Drude's formula, the resistivity is scaled from the plasma energy on the Fermi surface's mesh to the converged one. The mean free path isn't scaled, and its change with the mesh isn't given. With an eighth of the points on the mesh for the Fermi surface, the resistivity comes out within 1%, and the wire's differs by under 1%. The full mesh's density of states is within 3% of the converged one. The phonons' own mesh wasn't refined. At q = (0, 0, 0.5), q = (0, 0.5, 0), q = (0, 0.5, 0.5), q = (0.5, 0, 0.5), q = (0.5, 0.5, 0) and q = (0.5, 0.5, 0.5) in the reciprocal axes of the cell that is given, where a distortion would double the primitive cell, the phonons are merely interpolated, so an instability there could be missed.", "The remaining notes are on the crystal's structure and ground state.", "Another structure of this formula, one built by analogy with a form of NbFeSb, in space group F-43m, lies 56 meV per atom below the crystal.", "In its magnetic order, a distortion strains the crystal by up to 0.4% and shifts atoms by up to 0.02 Å, which is averaged out in the structure that is given."]}, "run_times": {"this_property": ["r²SCAN single point, 2 runs (12 atoms): 7 s (60 k-points) and 20 s (540 k-points) on 4 vCPUs (AMD EPYC).", "r²SCAN relaxation, 2 runs (12 atoms): 10 s (224 k-points, 2 steps) and 11 s (216 k-points, 8 steps) on 16 vCPUs (Intel Xeon).", "r²SCAN DFPT electron–phonon coupling with its ground state, Boltzmann resistivity and Eliashberg equations (12 atoms, 324 k-points, 12-point q-mesh, 6,144-point fine k- and q-mesh): 38 min on 60 vCPUs (AMD EPYC).", "Together these used 38 vCPU-hours."]}}